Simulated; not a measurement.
{"material": "amorphous As₂₆In₁₂Te₆₂", "nominal_atomic_percent": {"As": 26.0, "In": 12.0, "Te": 62.0}, "how_its_cells_were_made": "A learned potential (a NEP) cooled 6 melts of about 100 atoms (starting temperature 1200 K) at 0.7 K/ps, under 0.3 GPa, and another, PET-MAD, annealed them. VASP, in r²SCAN+rVV10 without spin, then relaxed each glass's atoms and volume at 0 K. The melts were cooled under a load, which was chosen to bring six trial glasses near their measured densities. So fast a quench leaves more disorder than a real glass has, and the composition may really crystallise or unmix.", "cell": "Number 6 of 6. One cell's values scatter about the glass's.", "atoms_in_the_cell": {"As": 26, "In": 12, "Te": 62}, "structure": {"method": "A learned potential's quench, last relaxed in r²SCAN+rVV10 by our DFT code.", "cubic_cell_side_angstrom": 14.914, "positions_angstrom": {"As": [[13.96, 6.8, 10.2], [7.39, 9.09, 13.05], [13.2, 1.02, 8.77], [0.99, 8.09, 13.0], [10.65, 3.36, 9.93], [9.63, 0.43, 7.48], [13.37, 4.76, 14.81], [1.11, 9.81, 9.62], [14.13, 0.79, 14.82], [8.45, 14.82, 11.17], [0.52, 2.3, 13.38], [9.8, 9.21, 13.65], [10.52, 7.12, 1.61], [11.91, 0.89, 6.63], [6.61, 11.45, 12.76], [14.67, 10.11, 7.51], [14.38, 9.01, 11.29], [7.54, 5.92, 11.59], [0.39, 5.42, 11.8], [6.59, 11.27, 4.93], [13.6, 3.73, 12.53], [1.17, 8.96, 5.81], [9.3, 2.67, 3.7], [3.51, 13.08, 3.7], [5.09, 2.99, 4.13], [11.1, 0.91, 10.1]], "In": [[4.54, 0.36, 13.63], [14.14, 7.45, 3.13], [2.21, 4.87, 6.19], [5.2, 10.76, 1.37], [11.1, 8.87, 5.15], [5.9, 2.83, 10.58], [12.32, 12.86, 12.61], [14.22, 14.31, 3.81], [11.81, 10.85, 1.6], [5.02, 6.26, 12.51], [7.29, 4.1, 0.54], [10.22, 12.95, 4.42]], "Te": [[5.86, 7.59, 3.86], [0.48, 12.36, 9.97], [7.96, 3.45, 12.46], [10.5, 6.17, 5.46], [0.87, 4.61, 0.96], [9.11, 12.42, 10.22], [1.02, 12.4, 7.15], [1.13, 12.05, 3.54], [8.18, 12.43, 6.6], [4.66, 2.82, 0.34], [12.04, 5.5, 3.03], [8.47, 0.45, 5.02], [1.6, 3.8, 10.07], [10.17, 11.78, 14.19], [0.76, 2.45, 6.64], [4.98, 3.21, 6.74], [13.41, 10.04, 4.05], [3.62, 3.74, 12.15], [5.25, 6.32, 0.47], [7.07, 12.64, 2.5], [6.02, 0.38, 1.91], [12.59, 8.36, 0.39], [6.08, 8.78, 9.63], [12.03, 12.54, 9.85], [7.03, 8.58, 0.68], [2.69, 6.3, 8.63], [3.84, 9.39, 3.39], [14.79, 6.68, 5.9], [6.24, 0.16, 9.69], [7.37, 4.49, 3.64], [5.7, 11.42, 10.22], [3.3, 0.07, 11.08], [12.96, 3.64, 8.58], [3.36, 8.73, 7.32], [6.39, 8.36, 6.65], [9.51, 10.33, 3.28], [9.02, 7.44, 7.77], [3.29, 4.77, 3.59], [4.4, 12.16, 6.12], [1.56, 7.25, 1.62], [12.52, 13.28, 6.09], [11.97, 13.74, 2.04], [12.53, 2.54, 1.06], [0.15, 12.45, 13.33], [9.74, 5.46, 14.68], [10.55, 9.01, 11.16], [6.61, 5.25, 9.23], [3.33, 8.37, 11.69], [11.56, 0.74, 12.7], [1.23, 0.97, 1.74], [0.65, 10.04, 14.78], [8.92, 2.93, 8.0], [14.13, 2.33, 4.29], [8.63, 1.42, 1.45], [10.67, 9.65, 7.8], [4.2, 11.29, 13.76], [0.53, 0.42, 11.56], [4.71, 0.29, 6.74], [2.66, 0.46, 4.81], [7.34, 14.68, 13.6], [11.57, 6.45, 11.33], [2.89, 13.89, 0.59]]}}, "density": {"method": "The volume that VASP's r²SCAN+rVV10 gave after the learned potential's quench.", "known_error": "It was about 4% under the measured density in 32 chalcogenide glasses and films.", "g_per_cm3": 5.63}, "thermal_conductivity": {"method": "Calculated by the harmonic theory of Allen and Feldman, in r²SCAN+rVV10 without spin, by our plane-wave PAW DFT code. That relaxed the cell's atoms again at its volume, to 0.003 eV/Å, and found its force constants by perturbation theory, at 300 eV and Γ. They were interpolated to 4×4×4 wavevectors. The long-ranged forces of the Born charges are left out in this cell, where the filled and empty levels at that k-point, which may be a defect's, lie within 0.5 eV, and the levels there are smeared by 0.05 eV. A mode's diffusivity sums its couplings to the others by the heat flux, and we gave that sum's delta function a Gaussian's standard deviation of 0.29 meV, which is four spacings of the lower half of the modes. The modes have Bose–Einstein statistics, and the structure is frozen at every temperature. Anharmonicity, the long free paths of sound waves, any electrons' heat and a film's interfaces are left out.", "known_error": "It usually reads low, and it failed its check on changes. For about 35 chalcogenide glasses and films at room temperature, it gave a median of about 0.75 of the measured value, and 0.6 to 1.15 for eight in ten. Most bulk selenides read about 0.7, as did Ge₂Sb₂Te₅, the best-measured film, while one laboratory's films and two Te-rich glasses mostly read high. It followed the changes among bulk Ge–Ga–Se glasses, but among like tellurides it did worse than assuming none. Other temperatures are unchecked, and many such glasses soften or crystallise below 600 K.", "cautions": ["Some of these results are doubtful; see the notes after them."], "at_300_k_w_per_m_k": 0.149, "along_x_y_and_z_at_300_k_w_per_m_k": [0.138, 0.154, 0.154], "by_temperature_w_per_m_k": {"100 K": 0.141, "150 K": 0.146, "200 K": 0.147, "250 K": 0.148, "300 K": 0.149, "400 K": 0.149, "500 K": 0.149, "600 K": 0.149}, "notes_on_the_results": {"cautions": ["In this cell, some interpolated modes away from Γ are imaginary, and are left out."]}}, "run_times": ["r²SCAN+rVV10 relaxation, perturbation theory and Allen–Feldman sums in our DFT code (100 atoms): 3,043 s on 16 vCPUs (AMD EPYC)."]}